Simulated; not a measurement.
{"material": "amorphous SiO₂/largely crystalline HfO₂ with an oxide layer of 50% Ac and 50% Tl, at 3.6×10¹⁴ cations/cm²", "family": "thinner and thicker dipole layers between amorphous silica and largely crystalline hafnia", "design": {"dopant": "Ac", "codopant": "Tl", "share": 50, "cations": 4}, "added_cations_1e14_per_cm2": {"Ac": 1.81, "Tl": 1.81}, "method": "Learned potentials made this structure. NEP89 quenched the two films, and PET-MAD relaxed them, and then, with every mass set to 25 u, melted the middle of the stack at 5000 K, held it at 3200 K for 4.5 ps, cooled it to 1400 K in 9 ps and then to 100 K, and relaxed it. r²SCAN at 500 eV (PAW, Γ point, dipole correction) then relaxed it for up to 12 steps, towards 0.12 eV/Å. Atoms tagged 0 stayed where the potentials put them, and those tagged 2 moved as one body. The undoped stacks' and crystalline oxides' values were calculated beforehand in the DFT code, with the same PAW files. A threshold shift is the vacuum step of a blank, which is the same stack with a layer of HfO₂, less this stack's. The blank's layer has as many cations as this one. What HSE06 adds to the blank is taken from a blank with eight. No cell was tested for whether bonds still join the silica to the hafnia.", "check_against_measurements": "At this dose the method failed its check. With La, Al and Y, mean shifts from the blank were 0.165 V off, where predicting no shift gives 0.166, though the three came out in the measured order. From the stack with no layer, which wasn't the check's zero, they were 0.05 V off. The measured values were interpolated or scaled from other doses, and the other elements and quantities are unchecked at this one. No measured shift was compared for Ac. No measured shift was compared for Tl.", "limits": "There is no silicon channel, gate metal or fixed charge, and the layer was put at the interface by hand. The potentials have no explicit long-range electrostatics. PET-MAD's energies favour large dipoles more than r²SCAN's do, so it probably exaggerates differences between layers. The slab's free faces can set its gap. The melt's height is fixed by an assumed volume for each oxide, which the added thickness mostly repeats.", "note": "This is one small glass. Its step scatters from glass to glass by 0.6 to 1.2 V, depending on the layer, so only the mean of many is a prediction. A state's shares are as the DFT code divides it among the atoms, and another division would give other shares.", "zero_of_the_shifts": "The blank only adds HfO₂ to HfO₂, which should shift nothing, yet its vacuum step lies 0.21 ± 0.05 V from that of the stack with no layer, for an unknown cause. So the zero of these shifts is unsure by about that much, and those from the blank were mostly more negative than the measured ones.", "threshold_shift_of_all_cells_V": {"mean": -0.551, "standard_error": 0.073, "cells": 127, "mean_from_the_stack_with_no_layer": -0.332}, "r2SCAN": {"vacuum_step_hafnia_less_silica_eV": -1.342, "slab_gap_eV": 3.744, "highest_filled_state_shares": {"Si": 0.04, "O": 0.72, "Hf": 0.0, "Tl": 0.24, "Ac": 0.0}, "lowest_empty_state_shares": {"Si": 0.01, "O": 0.4, "Hf": 0.22, "Tl": 0.31, "Ac": 0.06}, "threshold_shift_V": 0.74, "largest_force_left_eV_per_angstrom": 0.072, "dopants": {"Ac": {"effective_coordination_number": 6.09, "oxygen_bond_angstrom": 2.605, "share_of_its_oxygens_on_Si": 0.15, "share_of_its_oxygens_on_Hf": 0.92}, "Tl": {"effective_coordination_number": 4.02, "oxygen_bond_angstrom": 2.587, "share_of_its_oxygens_on_Si": 0.56, "share_of_its_oxygens_on_Hf": 0.78}}, "Si_O_Si_bridges": 43, "oxygens_on_one_Si": 10, "O_O_bonds": 0}, "structure_from_the_learned_potentials": {"cell_angstrom": [10.5, 10.5, 28.0], "elements": "Si Si O O O O O Si O O Si O O O Si O O O Si O O Si Si O O O O Si O O O O Si O Si O Si O Si O O O O O Si O Si Si Si O O Si Si O O O O O O Si O O O O O Si O Si Si O Si O O O O Hf O Hf Hf Hf O O O O O O Hf Hf Hf O O O Hf Hf Hf O O O O O Hf O O O O Hf Hf O O Hf O Hf O O O Hf Hf O O O Hf Hf O O Hf O Hf Hf O Hf O Hf O O O O O O O O O O O O O Tl O Ac Ac O O Tl", "tags": "00011101010000001100100100011011000111101101111110000000010110110001011022212212211211211212211211212222111122221212121212111122212211111111222211111111", "positions_angstrom": [[7.484, 8.54, 6.315], [7.099, 0.85, 6.304], [1.597, 6.34, 5.973], [6.157, 8.921, 11.744], [4.543, 6.521, 11.252], [8.51, 10.182, 11.635], [4.735, 9.194, 8.982], [1.521, 7.847, 11.205], [6.748, 2.186, 5.437], [0.447, 0.634, 10.92], [2.865, 2.581, 6.44], [6.34, 3.605, 7.548], [8.898, 7.745, 6.362], [1.711, 3.65, 6.003], [1.023, 4.974, 6.614], [5.766, 0.5, 7.203], [0.773, 7.618, 16.809], [5.936, 4.869, 16.869], [5.43, 6.338, 6.079], [4.28, 2.982, 5.8], [6.17, 1.001, 12.064], [6.027, 9.98, 8.454], [9.657, 0.68, 8.134], [6.764, 3.451, 14.205], [5.428, 6.012, 7.694], [2.886, 7.628, 7.93], [1.308, 4.886, 8.216], [5.305, 3.632, 13.553], [1.386, 6.433, 10.473], [9.919, 5.189, 6.422], [6.727, 0.154, 9.732], [10.118, 2.806, 11.805], [6.574, 5.019, 8.33], [10.076, 2.051, 8.928], [5.82, 3.424, 6.007], [1.72, 2.866, 10.27], [6.913, 10.27, 11.293], [5.477, 4.182, 12.073], [0.184, 2.707, 13.335], [6.456, 7.503, 5.649], [3.986, 1.722, 10.666], [9.872, 4.792, 9.999], [7.07, 8.876, 7.863], [2.179, 7.808, 12.711], [5.009, 5.059, 10.793], [6.4, 5.016, 9.924], [8.086, 2.729, 14.796], [4.54, 1.17, 12.115], [9.867, 9.948, 10.747], [3.097, 2.569, 8.039], [2.08, 8.963, 5.844], [1.762, 10.338, 6.674], [2.645, 7.499, 6.325], [8.332, 1.097, 7.324], [2.472, 10.2, 8.118], [7.482, 9.965, 5.503], [10.321, 6.966, 8.373], [2.684, 8.714, 10.404], [4.007, 6.961, 5.636], [0.442, 5.729, 9.321], [9.34, 1.097, 18.511], [2.395, 1.121, 5.919], [9.453, 9.959, 9.184], [3.914, 4.243, 9.93], [0.201, 0.15, 7.003], [9.241, 6.435, 7.252], [7.943, 5.784, 7.943], [0.276, 2.202, 10.417], [3.154, 8.936, 8.852], [0.075, 8.572, 11.205], [3.202, 2.815, 9.66], [5.884, 4.93, 5.351], [5.536, 4.227, 20.633], [5.538, 7.728, 20.626], [8.063, 0.734, 20.827], [6.856, 7.907, 18.173], [8.06, 7.732, 20.824], [4.279, 0.727, 22.21], [4.597, 0.778, 18.702], [9.529, 4.23, 22.222], [2.809, 7.724, 20.817], [0.961, 5.823, 14.594], [6.878, 7.527, 16.271], [0.288, 0.74, 20.628], [10.114, 8.705, 14.19], [8.509, 10.164, 16.522], [4.28, 4.225, 22.215], [10.2, 9.965, 18.017], [7.564, 1.097, 17.666], [5.569, 2.479, 22.59], [4.405, 2.24, 13.42], [0.285, 4.228, 20.639], [9.529, 7.731, 22.211], [5.179, 6.471, 15.808], [7.58, 4.388, 17.956], [3.13, 2.473, 22.644], [4.929, 7.512, 14.071], [8.032, 2.839, 16.443], [0.321, 9.482, 22.573], [8.106, 1.177, 14.366], [1.697, 9.478, 21.106], [0.287, 7.726, 20.628], [2.813, 0.731, 20.819], [3.13, 9.475, 22.631], [9.358, 5.288, 17.906], [4.383, 8.199, 12.336], [1.215, 7.719, 14.71], [4.744, 7.535, 17.652], [8.379, 5.986, 22.643], [9.532, 0.732, 22.213], [5.54, 0.738, 20.631], [1.693, 2.478, 21.118], [7.02, 2.682, 18.931], [5.569, 9.479, 22.577], [3.498, 2.335, 18.891], [6.945, 5.98, 21.115], [10.458, 6.803, 18.46], [8.061, 4.231, 20.836], [1.854, 6.155, 18.903], [3.131, 5.98, 22.641], [2.751, 8.198, 17.498], [6.948, 9.482, 21.114], [1.389, 9.159, 18.857], [3.188, 6.129, 16.261], [2.449, 4.591, 14.948], [0.454, 1.189, 13.901], [4.278, 7.725, 22.205], [1.693, 5.975, 21.118], [8.382, 9.481, 22.642], [9.662, 10.461, 14.869], [0.32, 5.982, 22.589], [6.945, 2.482, 21.12], [5.569, 1.244, 17.056], [1.634, 3.37, 13.569], [3.456, 10.095, 17.663], [3.88, 10.3, 12.677], [0.592, 0.119, 16.324], [6.978, 6.058, 18.989], [4.468, 4.706, 14.443], [6.654, 9.866, 18.78], [8.381, 2.48, 22.649], [5.569, 5.979, 22.582], [0.321, 2.477, 22.592], [2.81, 4.227, 20.833], [9.469, 3.388, 14.231], [6.073, 9.859, 14.96], [9.021, 8.284, 18.355], [2.719, 0.932, 15.469], [3.784, 4.536, 18.362], [2.563, 3.239, 16.341], [2.705, 8.833, 15.544], [8.665, 5.447, 11.822]]}, "structure_after_r2SCAN": {"cell_angstrom": [10.5, 10.5, 28.0], "elements": "Si Si O O O O O Si O O Si O O O Si O O O Si O O Si Si O O O O Si O O O O Si O Si O Si O Si O O O O O Si O Si Si Si O O Si Si O O O O O O Si O O O O O Si O Si Si O Si O O O O Hf O Hf Hf Hf O O O O O O Hf Hf Hf O O O Hf Hf Hf O O O O O Hf O O O O Hf Hf O O Hf O Hf O O O Hf Hf O O O Hf Hf O O Hf O Hf Hf O Hf O Hf O O O O O O O O O O O O O Tl O Ac Ac O O Tl", "tags": "00011101010000001100100100011011000111101101111110000000010110110001011022212212211211211212211211212222111122221212121212111122212211111111222211111111", "positions_angstrom": [[7.484, 8.54, 6.315], [7.099, 0.85, 6.304], [1.597, 6.34, 5.973], [6.114, 8.969, 11.724], [4.481, 6.612, 11.096], [8.476, 10.226, 11.634], [4.735, 9.194, 8.982], [1.458, 7.849, 11.158], [6.748, 2.186, 5.437], [0.443, 0.616, 10.913], [2.865, 2.581, 6.44], [6.34, 3.605, 7.548], [8.898, 7.745, 6.362], [1.711, 3.65, 6.003], [1.023, 4.974, 6.614], [5.766, 0.5, 7.203], [0.447, 7.64, 16.61], [5.626, 4.88, 16.704], [5.43, 6.338, 6.079], [4.28, 2.982, 5.8], [6.112, 1.056, 12.011], [6.027, 9.98, 8.454], [9.657, 0.68, 8.134], [6.595, 3.599, 14.096], [5.428, 6.012, 7.694], [2.886, 7.628, 7.93], [1.308, 4.886, 8.216], [5.124, 3.717, 13.463], [1.389, 6.423, 10.453], [9.919, 5.189, 6.422], [6.723, 0.18, 9.712], [9.957, 2.788, 11.698], [6.574, 5.019, 8.33], [10.076, 2.051, 8.928], [5.82, 3.424, 6.007], [1.685, 2.884, 10.28], [6.875, 10.316, 11.281], [5.315, 4.258, 11.99], [-0.003, 2.744, 13.236], [6.456, 7.503, 5.649], [3.977, 1.783, 10.594], [9.816, 4.85, 9.996], [7.07, 8.876, 7.863], [2.081, 7.848, 12.661], [4.927, 5.132, 10.699], [6.367, 5.033, 9.913], [7.889, 2.814, 14.66], [4.485, 1.224, 12.047], [9.826, 9.959, 10.742], [3.097, 2.569, 8.039], [2.08, 8.963, 5.844], [1.762, 10.338, 6.674], [2.645, 7.499, 6.325], [8.332, 1.097, 7.324], [2.472, 10.2, 8.118], [7.482, 9.965, 5.503], [10.321, 6.966, 8.373], [2.635, 8.728, 10.383], [4.007, 6.961, 5.636], [0.429, 5.726, 9.317], [8.977, 1.158, 18.319], [2.395, 1.121, 5.919], [9.419, 9.971, 9.18], [3.834, 4.32, 9.836], [0.201, 0.15, 7.003], [9.241, 6.435, 7.252], [7.943, 5.784, 7.943], [0.258, 2.183, 10.407], [3.154, 8.936, 8.852], [0.003, 8.547, 11.129], [3.159, 2.866, 9.638], [5.884, 4.93, 5.351], [5.141, 4.256, 20.43], [5.143, 7.756, 20.423], [7.668, 0.763, 20.624], [6.523, 7.933, 18.023], [7.665, 7.761, 20.621], [3.884, 0.756, 22.007], [4.288, 0.808, 18.5], [9.134, 4.258, 22.019], [2.414, 7.753, 20.614], [0.686, 5.867, 14.346], [6.603, 7.548, 16.131], [-0.106, 0.769, 20.426], [9.864, 8.76, 14.004], [8.206, 10.199, 16.327], [3.886, 4.254, 22.013], [9.86, 10.026, 17.85], [7.225, 1.129, 17.45], [5.174, 2.508, 22.387], [4.294, 2.292, 13.331], [-0.11, 4.256, 20.436], [9.134, 7.759, 22.008], [4.906, 6.509, 15.667], [7.239, 4.407, 17.803], [2.735, 2.502, 22.442], [4.734, 7.553, 13.932], [7.767, 2.889, 16.3], [-0.074, 9.511, 22.37], [7.903, 1.274, 14.206], [1.302, 9.507, 20.903], [-0.108, 7.755, 20.425], [2.418, 0.759, 20.617], [2.735, 9.504, 22.428], [9.0, 5.341, 17.713], [4.286, 8.272, 12.206], [0.938, 7.756, 14.556], [4.444, 7.565, 17.484], [7.984, 6.014, 22.441], [9.138, 0.76, 22.011], [5.145, 0.766, 20.428], [1.298, 2.506, 20.916], [6.614, 2.68, 18.731], [5.174, 9.507, 22.375], [3.123, 2.318, 18.672], [6.55, 6.009, 20.912], [10.102, 6.852, 18.245], [7.666, 4.26, 20.633], [1.49, 6.207, 18.711], [2.736, 6.009, 22.439], [2.433, 8.201, 17.334], [6.553, 9.511, 20.911], [1.024, 9.178, 18.68], [2.884, 6.21, 16.071], [2.194, 4.669, 14.759], [0.25, 1.235, 13.808], [3.883, 7.754, 22.002], [1.298, 6.004, 20.915], [7.987, 9.51, 22.439], [9.419, 10.507, 14.707], [-0.075, 6.011, 22.387], [6.55, 2.51, 20.918], [5.218, 1.238, 16.805], [1.454, 3.4, 13.396], [3.142, 10.077, 17.562], [3.798, 10.35, 12.554], [0.297, 0.154, 16.185], [6.614, 6.075, 18.814], [4.225, 4.771, 14.303], [6.299, 9.911, 18.588], [7.986, 2.509, 22.446], [5.174, 6.008, 22.379], [-0.074, 2.506, 22.39], [2.415, 4.255, 20.63], [9.292, 3.457, 14.117], [5.915, 9.839, 14.806], [8.68, 8.336, 18.169], [2.496, 0.965, 15.376], [3.415, 4.55, 18.171], [2.262, 3.349, 16.164], [2.409, 8.88, 15.413], [8.601, 5.592, 11.794]]}, "run_times": ["melt and quench of 2 cells with the learned potential PET-MAD, 64 runs (152 atoms): 2,760 to 8,044 s each on 4 vCPUs (AMD EPYC).", "r²SCAN relaxation, 127 runs (152 atoms): 263 to 1,882 s each on 16 vCPUs (AMD EPYC, Intel Xeon).", "HSE06 single point, 4 runs (152 atoms): 665 to 1,235 s each on 16 vCPUs (AMD EPYC, Intel Xeon)."]}